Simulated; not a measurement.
{"formula": "Co2TiSn", "space_group": "Fm-3m", "property": "relaxed structure and ground state", "method": {"name": "vdW-DF2", "program": "VASP 6.6.1", "in_general": "The crystal is relaxed with density functional theory in VASP, a plane-wave PAW code, using vdW-DF2, a nonlocal van der Waals functional, with spin. DFT starts from a learned potential's guess (PET-MAD or PET-OMat) where that lies near the starting structure, and from the starting structure too where the guess goes far. A few collinear magnetic orders are tried wherever a moment survives, and the relaxation keeps the starting symmetry unless such an order lowers it. All this is at 0 K, for perfectly ordered crystals, without zero-point energy, spin–orbit coupling or a Hubbard U. VASP gives the energies, forces and stresses, and our own optimiser moves the atoms and the cell, with the stress corrected for the finite cutoff.", "caveats": ["This functional's exchange is a GGA's, which makes a magnetic insulator's gap far too narrow, or closes it. In our test rev-vdW-DF2 gave NiCl₂ 1.0 eV, where HSE06 gave 4.2."]}, "notes": ["This functional's exchange is a GGA's, which makes a magnetic insulator's gap far too narrow, or closes it. In our test rev-vdW-DF2 gave NiCl₂ 1.0 eV, where HSE06 gave 4.2."], "values": {"volume_Å3_per_atom": 15.08, "density_g_per_cm3": 7.83, "formation_energy_eV_per_atom": -0.214, "band_gap_eV": 0.0, "magnetic_order": "ferromagnetic", "net_spin_moment_μB_per_formula_unit": 2.0, "largest_atomic_spin_moment_μB": 1.08}, "structure": {"cell": {"a": 6.225}, "sites": [["Co", "8c", 0.25, 0.25, 0.25], ["Ti", "4a", 0, 0, 0], ["Sn", "4b", 0.5, 0.5, 0.5]], "relaxed_in": "vdW-DF2", "starting_structure": "a measured one from the Crystallography Open Database", "before_relaxation": {"space_group": "Fm-3m", "cell": {"a": 6.076}, "sites": [["Co", "8c", 0.25, 0.25, 0.25], ["Ti", "4a", 0, 0, 0], ["Sn", "4b", 0.5, 0.5, 0.5]]}}, "measured": ["Measured at an unlisted temperature: a = 6.076 Å (Journal of Magnetism and Magnetic Materials 30, 374, 1983; COD 1525529). The relaxed volume is 7.5% larger."], "notes_on_the_results": {"notes": ["Relaxed Co₂TiSn: space group Fm-3m, 4 atoms in the primitive cell, 15.08 Å³ per atom, 7.83 g/cm³", "Neighbours: Co has 4 Sn at 2.70 Å, 4 Ti at 2.70 Å and 6 Co at 3.11 Å. Ti has 8 Co at 2.70 Å and 6 Sn at 3.11 Å. Sn has 8 Co at 2.70 Å and 6 Ti at 3.11 Å.", "Formation energy: −0.214 eV per atom, from ferromagnetic hcp Co (space group P6_3/mmc), hcp Ti (space group P6_3/mmc) and grey Sn (space group Fd-3m).", "Magnetism: ferromagnetic, with a net moment of 2.00 μB per formula unit (μ₀M = 0.387 T). The moments within atomic spheres, whose radii are about 0.4 of each atom's shortest bond and so grow with it, are Co 1.08, Ti −0.05 μB.", "This is the lowest state found from eight collinear starts. On the structure relaxed from parallel spins, rougher runs with fewer k-points give the states these energies in meV per Co, by the share of Co–Co pairs that are opposed: parallel, 0; 1/6 at 3.11 Å, +43; 1/3 at 3.11 Å, +77; half at 3.11 Å, +78. With each relaxed and with the full k-points, the best other state of short period lies 69 meV per Co higher. An order that turns over less often, as with two layers up and two down, or unevenly, as with one spin in four, lies closer to parallel spins, at +43 meV per Co in the rougher runs, but isn't counted as the best other state. The list leaves out further states, from +93 up.", "Band gap (vdW-DF2): none, so it is a metal. Its electrons could fill whole bands, but these overlap the next by at least 0.78 eV. The density of states at the Fermi level, averaged over about 0.1 eV, is 0.29 per eV per atom. Its spin polarisation is 100%, in favour of the majority spin. It is a half-metal: the minority spin has a gap of 0.52 eV, with the Fermi level 0.20 eV above the gap's lower edge."]}, "run_times": {"this_calculation": ["VASP, vdW-DF2 single point, 11 runs: from 22 s (4 atoms, 4×4×4 k-mesh, spin-polarised, light settings) to 3.5 min (8 atoms, 384 k-points, spin-polarised) on 16 vCPUs, summing to 16 min.", "VASP, vdW-DF2 single point (16 atoms, 128 k-points, spin-polarised, light settings): 7.1 min on 32 vCPUs (AMD EPYC).", "The learned potential PET-OMat, finite-difference Hessian to precondition DFT's relaxation, 3 runs: from 9 s to 10 s (both of those: 4 atoms) on 4 vCPUs (AMD EPYC), summing to 28 s.", "VASP, vdW-DF2 relaxation, 3 runs (spin-polarised): from 3.1 min (4 atoms, 7×7×7 k-mesh, 3 steps) to 8.0 min (8 atoms, 150 k-points, 5 steps) on 16 vCPUs, summing to 16 min.", "VASP, vdW-DF2 single point with band energies (4 atoms, 12×12×12 k-mesh, bands at 77 k-points, spin-polarised): 1.9 min on 16 vCPUs (AMD EPYC).", "Together these used 13 vCPU-hours."]}}